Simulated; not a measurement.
{"formula": "ZrS2", "space_group": "P-3m1", "property": "the gap in a hybrid that is tuned to an exact condition in this crystal", "method": {"name": "an optimally tuned hybrid, starting from the crystal as relaxed in r²SCAN+rVV10", "program": "Our DFT code; Quantum ESPRESSO 7.5 and the patched development version 8.0dev_s227 for the tuning; Wannier90 4.0.3", "run_in": "an optimally tuned hybrid with spin–orbit coupling", "in_general": "It is a PBE-based variant of Wing et al.'s hybrid (arXiv:2012.03278). Exact exchange has a share 1/ε∞ at long range. At short range it is tuned until removing an electron from a valence Wannier function costs its level's depth. Elements beyond Ni bring spin–orbit coupling. On 16 simple solids' measured cells, ours missed measured gaps by 0.13 eV on average, 0.4 at worst, allowing for omitted zero-point motion. Quantum ESPRESSO gives the energies, Wannier90 the function, pydefect the images' term and our DFT code the bands. Our own scripts find the share and the function's level and spread, and take spin–orbit coupling and off-mesh edges from a simpler hybrid.", "caveats": ["With r²SCAN's permittivity in place of a hybrid's, this version's gaps lay 0.1 eV under the published method's on average in 16 solids, and 0.3 eV under at most."]}, "notes": ["The crystal as relaxed in r²SCAN+rVV10 was calculated, with no atom moved, in a hybrid based on PBE whose share of exact exchange changes smoothly with the distance between electrons, from one value to another, and is half-way at 1.3 Å. That distance, set by a range parameter of 0.2 per bohr, is held fixed. Quantum ESPRESSO and Wannier90 tuned the share, and our DFT code gave the bands.", "The share at short range was tuned on a Wannier function of the topmost isolated valence bands (6 per formula unit), the one whose mean level was highest in a first trial. Its centre is at S, and its spread is 2.46 Å²."], "caution": "Some of these results are doubtful; see the notes after them.", "structure": {"cell": {"a": 3.674, "c": 5.86}, "sites": [["Zr", "1a", 0, 0, 0], ["S", "2d", "1/3", "2/3", 0.2462]], "relaxed_in": "r²SCAN+rVV10", "starting_structure": "a calculated one from the Materials Project"}, "values": {"band_gap_by_the_optimally_tuned_hybrid_in_eV": 1.84, "excess_of_the_least_direct_gap_over_the_band_gap_by_the_optimally_tuned_hybrid_in_eV": 0.7, "tuned_share_of_exact_exchange_at_short_range_in_%": 24.6, "spread_of_the_Wannier_function_that_it's_tuned_on_in_Å²": 2.46}, "notes_on_the_results": {"notes": ["At long range the share is 12.4%, the inverse of the electronic permittivity, which by perturbation theory in r²SCAN is 8.09, the mean of the principal values 5.09, 9.59 and 9.59. One share is a rough description of screening that differs so much by direction.", "In exact theory, taking an electron out of the highest filled level costs just that level's depth. A solid's bands are too spread out to show whether a hybrid obeys this, so it is asked of the function. In a cell of 42 atoms, with 0.26 eV added for the hole's periodic images, taking the electron out cost 0.07 eV more than the depth at a share of 21%, and 0.01 eV less than the depth at a share of 25%. A straight line through those gives the tuned share, 24.6%. An error of a tenth in the images' term would move that by 1.4 points.", "Band gap in the tuned hybrid, with spin–orbit coupling: 1.84 eV, indirect, from a point near k = (0.05, 0.04, 0) to L. The least direct gap is 2.53 eV, at Γ. Without the coupling the band gap is the same. Here k is in the reciprocal axes of the conventional cell."]}, "run_times": {"this_calculation": ["Our DFT code, r²SCAN DFPT permittivity and Born charges with their ground state (3 atoms, 288 k-points, 288-point k-mesh for the field's response in a reduced basis, 2,592-point k-mesh for the sum of the electric susceptibility): 66 s on 4 vCPUs (AMD EPYC).", "pydefect, image-charge correction: 2 s on 4 vCPUs (AMD EPYC).", "Our DFT code, PBE-based global hybrid single point with band energies (3 atoms, 288 k-points, bands at 3 k-points): 44 s on 16 vCPUs (Intel Xeon).", "Our DFT code, range-separated hybrid single point (3 atoms, 288 k-points): 17 s on 16 vCPUs (Intel Xeon).", "Our DFT code, r²SCAN+SOC single point with band energies (3 atoms, 108 k-points, with a search for the band edges over many further k-points): 27 s on 4 vCPUs (Intel Xeon).", "Our DFT code, PBE-based global hybrid+SOC single point with band energies (3 atoms, 288 k-points, bands at 2 k-points): 49 s on 16 vCPUs (AMD EPYC)."]}}